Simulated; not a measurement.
{"formula": "PrCuIn", "space_group": "P-62m", "property": "surface energy and work function", "of": {"face": "(1 1 -2 1)", "terminations": ["2 Cu, with 2 Pr at 0.24 Å beneath it as cut", "CuIn, with Pr at 0.50 Å beneath it as cut"]}, "method": {"name": "r²SCAN on a slab", "program": "our DFT code", "known_error": "In our r²SCAN tests, work functions were 0.2 eV too low on average and up to 0.7 (37 faces of 16 crystals), and five elements' mean surface energies within 21% of measurement; compounds' are untested."}, "notes": ["The surface stress is rough: in our test on one face of a metal, it went from 0.8 to 1.9 N/m with the mesh and the thickness.", "The cut breaks 12.3 Pr–In (3.32 to 3.43 Å), 9.5 Pr–Cu (3.09 to 3.12 Å), 6.8 Cu–In (2.79 to 2.91 Å), 5.4 Pr–Pr (3.93 Å) and 2.7 In–In (3.19 Å) bonds per nm², for the two new faces together.", "The slab's two sides differ, so its energy and stress are their means, and any pair of numbers is in the order of the terminations.", "The slab is bare and stoichiometric. A learned potential (PET-OMat) chose its cut and starting positions, from which r²SCAN relaxed it, with its middle held. A reconstruction may have been missed, and no other thickness was tried.", "The remaining notes are on the crystal's structure and ground state.", "Pr is calculated as trivalent, with its 4f electrons held in the core, so their moment and levels are left out. Its PAW file is pslibrary's, regenerated with an added f projector that was set by agreement with VASP."], "structure": {"cell": {"a": 7.534, "c": 4.183}, "sites": [["Pr", "3f", 0.4144, 0, 0], ["Cu", "1a", 0, 0, 0], ["Cu", "2d", "1/3", "2/3", 0.5], ["In", "3g", 0.7558, 0, 0.5]], "relaxed_in": "r²SCAN", "starting_structure": "a calculated one from the Materials Project", "slab": {"atoms": 36, "thickness_A": 11.2, "surface_cell": {"a": 8.62, "b": 8.62, "gamma": 98.4}}}, "values": {"mean_surface_energy_J_per_m2": 1.04, "work_function_eV": [3.24, 3.85], "mean_tensile_surface_stress_averaged_over_directions_N_per_m": 1.1, "outer_atoms_move_out_from_slab_middle_A": [{"Cu": -0.27}, {"Cu": -0.14, "In": -0.09}]}, "ground_state": {"method": "r²SCAN", "program": "our DFT code", "energy_above_hull_meV_per_atom": 0, "magnetic_order_without_4f_moments": "none"}, "notes_on_the_results": {"notes": ["Another cut of this face gives 1.1 J/m², as the mean of its two sides."]}, "run_times": {"this_property": ["The learned potential PET-OMat, first guess at the structure, which DFT may not use (9 atoms): 8 s on 4 vCPUs (AMD EPYC).", "The learned potential PET-OMat, screening and relaxations of candidate slabs, 3 runs (at most 96 atoms): from 21 s (1 face) to 3.0 min (11 faces) on 16 vCPUs, summing to 4.0 min.", "Our DFT code, r²SCAN relaxation in a fixed cell, 4 runs (cell with vacuum): from 27 s (18 atoms, 45 k-points, 4 steps) to 5.4 min (72 atoms, 15 k-points, 5 steps) on 16 vCPUs, summing to 8.4 min.", "Our DFT code, r²SCAN single point, 5 runs: from 27 s (27 atoms, 64 k-points, cell with vacuum) to 5.9 min (72 atoms, 28 k-points, cell with vacuum) on 16 vCPUs, summing to 11 min.", "Our DFT code, r²SCAN single point, 3 runs (9 atoms): from 42 s (1,024 k-points) to 2.5 min (1,176 k-points) on 4 vCPUs (AMD EPYC), summing to 5.3 min.", "Together these used 6.6 vCPU-hours.", "These runs were for 4 cuts of its faces together."]}}